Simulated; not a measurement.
{"formula": "BaSrGeO4", "space_group": "P2_12_12_1", "property": "relaxed structure and formation energy", "method": {"name": "r²SCAN", "program": "dft", "known_error": "On oxides and halides in our tests, it missed measured formation enthalpies by 0.07 eV per atom and volumes by 1% on average. Its competing phases and elements may have used any of our builds. Put on one zero, their energies agreed within 0.13 meV per atom in nine of ten, but about one magnetic run in fifty ended in another state."}, "notes": ["A learned potential took the relaxation's first steps, and DFT finished it. No distortion of lower symmetry was looked for, except any that an order of spins or orbitals brings, so the crystal may be unstable against one.", "The hull is built from a list of measured and predicted phases of these elements, in the same method. Most of those were relaxed by a learned potential and then loosely by DFT, which in a few left the potential's cell as it was.", "A label such as O1 counts that element's sites, in the structure's order.", "The formation energy is relative to bcc Ba, fcc Sr (ferromagnetic in r²SCAN, unlike the real metal; the moments lower that metal by about 8 meV per Sr atom), diamond Ge and O₂ molecules.", "Our list of phases has no other structure of this formula, so none was compared.", "The gap in r²SCAN is typically 20 to 30% too narrow, by our tests."], "structure": {"cell": {"a": 5.917, "b": 7.406, "c": 10.024}, "sites": [["Ba", "4a", 0.0153, 0.0851, 0.419], ["Sr", "4a", 0.018, 0.2475, 0.7995], ["Ge", "4a", 0.0163, 0.5301, 0.4166], ["O", "4a", 0.0049, 0.4154, 0.5713], ["O", "4a", 0.0954, 0.7538, 0.4447], ["O", "4a", 0.2385, 0.4377, 0.3217], ["O", "4a", 0.2376, 0.9879, 0.169]], "relaxed_in": "r²SCAN", "before_relaxation": {"source": "a guess, made by putting other elements into another crystal's structure, and relaxing or resizing it with learned potentials", "space_group": "P2_12_12_1", "cell": {"a": 5.918, "b": 7.405, "c": 10.009}, "sites": [["Ba", "4a", 0.0145, 0.0839, 0.4196], ["Sr", "4a", 0.0181, 0.2467, 0.7997], ["Ge", "4a", 0.0167, 0.5301, 0.4158], ["O", "4a", 0.0046, 0.4128, 0.5698], ["O", "4a", 0.1007, 0.7522, 0.4466], ["O", "4a", 0.237, 0.4382, 0.3189], ["O", "4a", 0.2374, 0.9911, 0.1707]]}}, "values": {"formation_energy_eV_per_atom": -2.744, "energy_above_hull_meV_per_atom": 0, "cohesive_energy_eV_per_atom": 5.47, "band_gap_eV": 4.84, "gap_is_direct": false, "least_direct_gap_eV": 4.85, "density_g_per_cm3": 5.47, "volume_Å3_per_atom": 15.69, "magnetic_order": "none", "dimensions_of_bonding": 3, "is_polar": false, "nearest_neighbours_Å": {"Ge–O": 1.74, "Sr–O": 2.47, "Ba–O": 2.51}, "neighbours": {"Ba": "9 O (1 at 2.51 and 8 at 2.88 to 3.08 Å) [1 more O at 3.45 Å]", "Sr": "8 O at 2.47 to 2.78 Å", "Ge": "4 O (1 at 1.74, 2 at 1.76 and 1 at 1.77 Å) [GeO₄ tetrahedron, angles 105 to 118°]", "O1 and O3": "1 Ge at 1.76 to 1.77 Å, 2 Sr at 2.47 to 2.78 Å and 3 Ba at 2.88 to 3.08 Å", "O2": "1 Ge at 1.74 Å, 1 Ba at 2.51 Å and 2 Sr at 2.65 and 2.71 Å", "O4": "1 Ge at 1.76 Å, 2 Sr at 2.59 and 2.62 Å and 2 Ba at 2.92 and 2.95 Å"}, "shortest_distances_of_other_pairs_Å": {"Sr–Ge": 3.28, "Ba–Ge": 3.3, "Ba–Sr": 3.77, "Sr–Sr": 3.84}, "lowest_mixture_of_other_formulas": [{"formula": "Ba2GeO4", "space_group": "P2_1/c", "share_of_atoms": 0.5, "formation_energy_eV_per_atom": -2.717, "structure_is_from": "the Materials Project"}, {"formula": "Sr2GeO4", "space_group": "Pna2_1", "share_of_atoms": 0.5, "formation_energy_eV_per_atom": -2.746, "structure_is_from": "the Materials Project"}], "energy_above_that_mixture_meV_per_atom": -13}, "notes_on_the_results": {"notes": ["Through its 9 O, Ba shares faces with 2 Ba and 4 Sr, edges with 2 Sr and 4 Ge, and corners with 8 Ba, 2 Sr and 1 Ge. Through its 8 O, Sr shares faces with 4 Ba and 2 Sr, edges with 2 Ba and 2 Ge, and corners with 2 Ba, 2 Sr and 4 Ge. Through its 4 O, Ge shares edges with 4 Ba and 2 Sr, and corners with 1 Ba and 4 Sr.", "The relaxed crystal is itself among the listed phases, one built by analogy with a form of SrPbGeO₄.", "No moments survive from a start with parallel spins.", "The band gap is indirect, from a point near k = (0.13, 0, 0) to Γ. At their nearest, the two edges' k-points lie 0.14 Å⁻¹ apart. The least direct gap lies at Γ. Here k is in the reciprocal axes of the conventional cell."]}, "run_times": {"relaxation_and_ground_state": ["The learned potential PET-MAD, first guess at the structure, which DFT may not use (28 atoms): 15 s on 4 vCPUs (Intel Xeon).", "r²SCAN single point (28 atoms, 24 k-points, spin-polarised): 85 s on 4 vCPUs (AMD EPYC).", "r²SCAN single point (28 atoms, 90 k-points): 18 s on 16 vCPUs (AMD EPYC).", "r²SCAN relaxation (28 atoms, 24 k-points, 4 steps): 14 s on 16 vCPUs (AMD EPYC).", "r²SCAN single point with band energies (28 atoms, 24 k-points, bands at 57 k-points): 29 s on 16 vCPUs (AMD EPYC).", "r²SCAN single point with band energies, 2 runs (28 atoms, 24 k-points): 69 s (bands at 11 k-points) and 83 s (bands at 7 k-points) on 4 vCPUs (AMD EPYC).", "Together these used 33 vCPU-minutes."]}}